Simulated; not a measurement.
{"formula": "Y3Ir2Ge3", "space_group": "Cmcm", "property": "surface energy and work function", "of": {"face": "(1 0 0)", "termination": "Y3Ir2Ge3, with Y3Ir2Ge3 at 2.15 Å beneath it as cut"}, "method": {"name": "r²SCAN on a slab", "program": "dft", "known_error": "In our r²SCAN tests, work functions were 0.2 eV too low on average and up to 0.7 (37 faces of 16 crystals), and five elements' mean surface energies within 21% of measurement; compounds' are untested."}, "notes": ["The surface stress is rough: in our test on one face of a metal, it went from 0.8 to 1.9 N/m with the mesh and the thickness.", "The cut breaks 18.7 Y–Ge (3.00 to 3.26 Å), 10.7 Y–Ir (3.08 to 3.11 Å), 5.3 Ir–Ge (2.48 Å) and 5.3 Y–Y (3.77 Å) bonds per nm², for the two new faces together.", "The slab is bare and stoichiometric. A learned potential (PET-OMat) chose its cut and starting positions, from which r²SCAN relaxed it. A reconstruction may have been missed, and no other thickness was tried.", "The values leave out spin–orbit coupling."], "caution": "Some of these results are doubtful; see the notes after them.", "structure": {"cell": {"a": 4.296, "b": 10.48, "c": 14.302}, "sites": [["Y", "4c", 0, 0.1409, 0.25], ["Y", "8f", 0, 0.415, 0.1099], ["Ir", "8f", 0, 0.2998, 0.6019], ["Ge", "4c", 0, 0.8411, 0.25], ["Ge", "8f", 0, 0.1254, 0.0355]], "relaxed_in": "r²SCAN", "starting_structure": "a calculated one from the Materials Cloud three-dimensional crystals database, as copied in the data set Massive Atomic Diversity", "slab": {"atoms": 80, "thickness_A": 10.7, "surface_cell": {"a": 10.48, "b": 14.3, "gamma": 90.0}}}, "values": {"surface_energy_J_per_m2": 1.65, "work_function_eV": 4.12, "tensile_surface_stress_averaged_over_directions_N_per_m": 2.0, "outer_atoms_move_out_from_slab_middle_A": {"Ge": {"least": 0.17, "greatest": 0.65}, "Y": {"least": -0.31, "greatest": -0.05}, "Ir": -0.05}}, "ground_state": {"method": "r²SCAN", "program": "dft", "energy_above_hull_meV_per_atom": 0, "magnetic_order": "none"}, "notes_on_the_results": {"notes": ["Relaxing moves Ge atoms by up to 2.1 Å, so the values are of a face that has rearranged, and may no longer end as it was cut."]}, "run_times": {"this_property": ["The learned potential PET-OMat, first guess at the structure, which DFT may not use (16 atoms): 12 s on 4 vCPUs (AMD EPYC).", "The learned potential PET-OMat, screening and relaxations of candidate slabs, 4 runs: from 35 s (at most 112 atoms, 1 face) to 5.7 min (at most 112 atoms, 14 faces) on 16 vCPUs, summing to 8.7 min.", "r²SCAN relaxation in a fixed cell, 3 runs (cell with vacuum): from 35 s (32 atoms, 27 k-points, 7 steps) to 2.5 min (80 atoms, 12 k-points, 12 steps) on 16 vCPUs (AMD EPYC), summing to 3.7 min.", "r²SCAN single point, 6 runs: from 27 s (32 atoms, 52 k-points, cell with vacuum) to 2.0 min (80 atoms, 24 k-points, cell with vacuum) on 16 vCPUs (AMD EPYC), summing to 5.9 min.", "Together these used 4.9 vCPU-hours.", "These runs were for 3 cuts of its faces together."]}}